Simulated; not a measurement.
{"formula": "HfNiCu", "space_group": "Cmmm", "property": "electric field gradients and quadrupole couplings", "method": {"name": "r²SCAN", "program": "our DFT code", "known_error": "In our tests on 74 crystals, 83 quadrupole couplings of various elements lay typically 10% from the measured ones, and within 25% four times in five, though small ones can be far off."}, "notes": ["The gradients are for atoms at rest. Vzz is the tensor's principal value of largest size. A coupling is the size of eQVzz/h, for the isotope's tabulated quadrupole moment Q (Stone, IAEA, INDC(NDS)-0833, 2021). A site's number counts its element's sites in the structure's order.", "Spin–orbit coupling is left out, which can move the gradients at and beside Hf. In our tests it moved some heavy elements' by next to nothing, and Bi's in Bi₂Se₃ by over half.", "The gradient at Ni is less sure than the known error says. In our repeats of gradients over 0.3 × 10²¹ V/m² that passed our other checks, our DFT code's and VASP's sizes differed by over a quarter at 17 of 48 sites of Ni and 12 of 44 of Ir, against 4% of all others."], "caution": "Some of these results are doubtful; see the notes after them.", "structure": {"cell": {"a": 4.597, "b": 8.175, "c": 4.579}, "sites": [["Hf", "2a", 0, 0, 0], ["Hf", "2c", 0.5, 0, 0.5], ["Ni", "4i", 0, 0.3345, 0], ["Cu", "4j", 0, 0.1756, 0.5]], "relaxed_in": "r²SCAN", "starting_structure": "a calculated one from the Alexandria database"}, "values": {"sites": {"Hf1": {"Vzz_1e21_V_per_m2": -12.0, "asymmetry": 0.44, "isotope": "177Hf", "quadrupole_coupling_size_MHz": 981, "highest_NQR_line_MHz": 206}, "Hf2": {"Vzz_1e21_V_per_m2": -13.8, "asymmetry": 0.0, "isotope": "177Hf", "quadrupole_coupling_size_MHz": 1127, "highest_NQR_line_MHz": 241}, "Ni": {"Vzz_1e21_V_per_m2": -4.58, "asymmetry": 0.41, "isotope": "61Ni", "quadrupole_coupling_size_MHz": 18.0, "highest_NQR_line_MHz": 9.23}, "Cu": {"Vzz_1e21_V_per_m2": -0.8, "asymmetry": 0.14, "Vzz_axis": "along c", "isotope": "63Cu", "quadrupole_coupling_size_MHz": 4.26, "highest_NQR_line_MHz": 2.14}}}, "ground_state": {"method": "r²SCAN", "program": "our DFT code", "energy_above_hull_meV_per_atom": 63, "magnetic_order": "none"}, "notes_on_the_results": {"notes": ["By Löwdin's projections, Cu's d orbitals hold 9.65 electrons, and dxy + dx²−y² − (dxz + dyz)/2 − dz² is −0.02, with z along the axis of Vzz. These counts move charge from anions to cations, so they compare only between sites with like neighbours, and to about 0.03 electron. A positive imbalance makes Vzz more positive, but uneven p orbitals, which aren't counted, often outweigh it.", "At Hf1, Hf2 and Ni, a coarser mesh of k-points may change the gradient by up to a quarter, or by 0.04 × 10²¹ V/m² where it is small.", "The remaining notes are on the crystal's structure and ground state.", "The crystal lies 63 meV per atom above another structure of this formula, one built by analogy with a form of ScNiCu, in space group Cmcm."]}, "run_times": {"this_property": ["Our DFT code, r²SCAN single point with electric field gradients (6 atoms, 4,860 k-points): 35 s on 16 vCPUs (Intel Xeon).", "Our DFT code, r²SCAN single point with electric field gradients (6 atoms, 2,160 k-points): 67 s on 4 vCPUs (Intel Xeon).", "Our DFT code, r²SCAN single point (6 atoms, 1,024 k-points): 51 s on 4 vCPUs (Intel Xeon).", "Together these used 17 vCPU-minutes."]}}